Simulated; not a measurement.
{"property": "capture of carriers at a defect's level", "host": "Hf₀.₅Zr₀.₅O₂ in hafnia's polar orthorhombic form, with Hf and Zr in alternate (001) planes", "formula": "HfZrO4", "space_group": "Pc", "defect": "W on a site of Hf next to an interstitial H", "symbol": "W_Hf–H_i", "level": "(+1/0)", "method": "Every value is calculated by DFT, and not measured, in our plane-wave PAW DFT code. Each is under its method's name: the screened hybrid HSE06; DD-r²SCAN, which is r²SCAN with a share of 1/ε∞ = 0.205 of unscreened exact exchange; the middle-range hybrid HISS; or plain r²SCAN, whose gap is too narrow. The cell has 144 sites, on r²SCAN's lattice, with one mean-value k-point and smooth cutoffs centred on 510 eV (HSE06 and HISS) and 540 eV (DD-r²SCAN and r²SCAN). Each charge's start came from a search of many sites, shapes and spins in r²SCAN and HSE06, on an earlier build. HSE06 relaxed those starts. To find two states that a downhill path joins, one charge's structure is then given the other charge and relaxed. Each method relaxed both states at those spins, and followed each along the line through the minima, with closed shells kept unpolarised. Lower electronic states were searched for at both minima's structures, and not at the other points. The points take a looser SCF tolerance than the default, which moved a test's energy by under 0.2 meV. Where the carrier leaves its orbital on the defect, the difference of the two curves is extended as a straight line. Levels have Kumagai and Oba's correction (Phys. Rev. B 89, 195205), and count from that method's own band edges. The ions beyond the cell are added, as a second vibration that a point charge displaces, to the relaxation energies, Huang–Rhys factors, light, barriers and cross-sections. Cross-sections follow Alkauskas, Yan and Van de Walle (Phys. Rev. B 90, 075202), on each method's anharmonic curves. All take HSE06's electron–phonon coupling with the bands within 26 meV of the edge, uncorrected for the cell's charge, and a point charge's Sommerfeld factor at HSE06's harmonic mean mass. That analysis is by our own code. There is no spin–orbit coupling, dispersion term, vibrational entropy or narrowing of the gap by vibrations.", "lab_check": {"result": "This kind missed most of the marks that were set before it was compared with measurements. Only its levels passed. The figures are HSE06's, mostly for Si, Ge and GaN, and no gate oxide or silicon nitride was checked.", "levels": "Passed in HSE06 and DD-r²SCAN, and missed in the other two. 55 of 57 were found, and missed by 0.13 eV on average (10% of the gap), and by up to 0.67. DD-r²SCAN's missed by 0.13, HISS's by 0.18 and r²SCAN's by 0.28. Differences within a host missed by 0.14 eV, which is 90% of their mean size, though those over 0.2 eV had the right sign in 93% of pairs. The only three in oxides (Ga₂O₃ and ZnO) were all about 0.4 eV too shallow (34 to 71% of their depth). HSE06's gaps of GaN and AlN are 8% too narrow, and the other hybrids' 5 to 16% too wide. Oxides' gaps may be further off.", "relaxation_energies": "Missed. 20 were too large by 0.17 eV on average (53% of the measured mean), as an offset and not a factor, and the other hybrids' were larger still. In GaN about 0.07 eV of that comes from how the measured ones are defined. Changes within a host were good to 28%, and those over 0.1 eV had the right sign in 96% of pairs. Ten phonon energies were 37% too low, largely as they leave out the ions beyond the cell.", "light": "Missed. All 16 energies were too low, by 0.45 eV on average (17%; DD-r²SCAN's missed by 12% and HISS's by 11%) and by up to 1.3 in ZnO, though changes over 0.2 eV within a host all had the right sign. Ten widths in GaN were within 11% on average, but their order was unreliable.", "cross_sections": "Missed badly. 30 of 44 got a value. The 16 that release under three times their relaxation energy were off by a median factor of 10, and by up to 10⁵. The other 14 were off by a median factor of about 6,000, and by up to 10¹⁰ or more, nearly all too low, as were all 7 at attractive centres.", "barriers": "Missed. The cross-sections' own had a value for only 11, which missed by 0.02 eV on average, or as much as their size. Of the 16 classical barriers on the curves, 8 were under 0.1 eV, and the rest were 0.12 to 2.3 eV. So a high barrier or a small cross-section here doesn't show that the real capture is slow."}, "known_error": "A random sample, of 69 levels of 25 defects, was repeated in HSE06 in a cell about twice as large, at one k-point. In gaps over 2 eV the levels moved by 0.3% of the gap on average, the relaxation energies by 1.5% of their mean and the barriers by 5% of theirs. In narrower gaps those were 1.3%, 7% and 27%, the last mostly in a few cases. Cross-sections typically moved under twofold, but at worst by over 10⁵ (in Ge). By the later, fuller set of those repeats, about one in nine distances between the minima, and one in seven Huang–Rhys factors, moved by 10% or more. Searching 26 crossings in all coordinates changed their barriers by about 20% of their mean, and lowered 5 by over 0.1 eV. In a small cell, VASP's HSE06 repeated 172 sums of the two relaxation energies to 0.3% of their mean in the wider gaps, and to 0.5% in the narrower. In one more it ended in another electronic state, and was 55% higher. A barrier that rests on an extended curve is rough. Searching 61 defects again, with three times the random moves, found a lower state at 7 of their 183 stable charges (4%).", "definitions": "Q is the mass-weighted distance along the straight line from the higher charge's minimum (x = 0) to the lower's (x = 1). A charge's relaxation energy is its energy at the other's structure above its own minimum. Its phonon energy is from the cell's curvature along Q about that minimum, and its Huang–Rhys factor counts the phonons in its relaxation. A barrier on the curves is the least classical energy at which the two states meet, with the carrier at its band's edge. Tunnelling or a crossing off the line can make a real activation energy far lower, and a repulsive centre's field adds to it. Marcus's is (released − λ)²/4λ, for the mean relaxation energy λ, where the two are within twofold. A capture is inverted if it releases more than the final charge's relaxation energy. Light's energies are vertical ones, between the level and that band's edge. They're given where they lie in the gap and both charges keep the carrier on the defect, and don't show that it glows. A width is at half height, for a Gaussian. It takes one vibration along the line for all those in the cell, and so is narrower than they would give wherever soft and stiff ones both take part. A cross-section is for direct capture by many phonons alone, into one final structure, and is the coefficient over √(3kT/m), with the density-of-states mass. It leaves out capture through excited or hydrogen-like states, other vibrations, Auger capture and light, so a real one can be far larger. The carrier is taken to be in its band, though many oxides trap holes by themselves. A host's atom between the sites, with an empty site beside it, has sometimes just swung aside by about 1 Å, with its bonds whole. A small v is a vacancy.", "notes_with_values_in_HSE06_unless_they_name_another_method": ["In this host HSE06 traps a hole with no defect, about 0.35 eV from its band's edge. So a defect binds one only by as much as its level is deeper than that.", "Some of these results are doubtful; see the notes after them."], "band_gap_eV": {"HSE06": 5.62, "DD-r²SCAN": 6.33, "HISS": 6.49, "r²SCAN": 4.47}, "level_above_valence_band_eV": {"HSE06": 3.69, "DD-r²SCAN": 4.13, "HISS": 4.48, "r²SCAN": 2.75}, "distance_between_the_minima_u½Å": {"HSE06": 4.0, "DD-r²SCAN": 3.97, "HISS": 3.98, "r²SCAN": 3.95}, "longest_move_of_an_atom_Å": {"HSE06": 1.07, "DD-r²SCAN": 1.08, "HISS": 1.1, "r²SCAN": 1.05}, "part_of_each_relaxation_energy_from_ions_beyond_the_cell_eV": 0.29, "states": [{"charge": 1, "net_spin_μB": 2, "structure_in_HSE06": "One W lies on a 7-fold site of Hf, with 7 O at 2.03 to 2.25 Å. One H lies between the sites, with 1 O at 0.97 Å. Those two atoms are 2.81 Å apart.", "relaxation_energy_eV": {"HSE06": 3.13, "DD-r²SCAN": 3.29, "HISS": 3.64, "r²SCAN": 2.69}, "phonon_energy_meV": {"HSE06": 83, "DD-r²SCAN": 85, "HISS": 87, "r²SCAN": 81}, "Huang_Rhys_factor": {"HSE06": 38.0, "DD-r²SCAN": 39.0, "HISS": 42.0, "r²SCAN": 33.0}}, {"charge": 0, "net_spin_μB": 1, "structure_in_HSE06": "One W lies on a 7-fold site of Hf, with 1 H at 1.66 Å and 7 O at 2.05 to 2.22 Å. One H lies between the sites, with 1 W at 1.66 Å, 5 O at 2.03 to 2.15 Å and 1 Zr at 2.38 Å. Those two atoms are 1.66 Å apart.", "relaxation_is_a_rough_one_from_an_extended_curve_in": "HSE06, DD-r²SCAN and r²SCAN", "relaxation_energy_eV": {"HSE06": 2.18, "DD-r²SCAN": 2.24, "HISS": 2.14, "r²SCAN": 2.43}, "phonon_energy_meV": {"HSE06": 88, "DD-r²SCAN": 92, "HISS": 95, "r²SCAN": 86}, "Huang_Rhys_factor": {"HSE06": 25.0, "DD-r²SCAN": 25.0, "HISS": 23.0, "r²SCAN": 28.0}}], "electron_capture": {"reaction": "W_Hf–H_i(+1) + e⁻ → W_Hf–H_i(0)", "centre": "attractive", "energy_released_eV": {"HSE06": 1.93, "DD-r²SCAN": 2.2, "HISS": 2.01, "r²SCAN": 1.71}, "barrier_rests_on_an_extended_curve_in": "HSE06, DD-r²SCAN and r²SCAN", "barrier_on_the_curves_eV": {"HSE06": 0.05, "DD-r²SCAN": 0.0, "HISS": 0.01, "r²SCAN": "0.2 to 0.4, by where the extension begins"}, "Marcus's_barrier_eV": {"HSE06": 0.05, "DD-r²SCAN": 0.03, "HISS": 0.07, "r²SCAN": 0.07}, "absorbed_light_that_frees_the_carrier_eV": {"HSE06": 5.06, "DD-r²SCAN": 5.49, "HISS": 5.65, "r²SCAN": 4.4}, "doubts_on_the_cross_section": "A value over 2.4e-14 cm² passes what s-wave scattering allows at 300 K, so it only shows that the capture is very fast.", "direct_multiphonon_cross_section_at_300_K_cm²": {"HSE06": 7.6e-14, "DD-r²SCAN": 5.4e-13, "HISS": 3.3e-13}, "its_range_among_the_hybrids_in_decades": 0.9, "in_HSE06": {"coupling_eV_per_u½Å": 0.026, "coupling_taken_at": "W_Hf–H_i(0)", "Sommerfeld_factor_at_300_K": 9.2, "coefficient_at_300_K_cm³_per_s": 6.6e-07, "cross_section_cm²": {"150 K": 1.4e-13, "450 K": 5.7e-14}, "its_activation_energy_near_300_K_eV": -0.02}}, "hole_capture": {"reaction": "W_Hf–H_i(0) + h⁺ → W_Hf–H_i(+1)", "centre": "neutral", "energy_released_eV": {"HSE06": 3.69, "DD-r²SCAN": 4.13, "HISS": 4.48, "r²SCAN": 2.75}, "barrier_on_the_curves_eV": {"r²SCAN": 0.0}, "Marcus's_barrier_eV": {"HSE06": 0.1, "DD-r²SCAN": 0.17, "HISS": 0.22, "r²SCAN": 0.0}, "emitted_light_eV": {"HSE06": 0.56, "DD-r²SCAN": 0.84, "HISS": 0.84, "r²SCAN": 0.06}, "its_width_at_0_K_eV": {"DD-r²SCAN": 0.57, "HISS": 0.6}, "doubts_on_the_cross_section": "In HSE06, DD-r²SCAN and HISS the curves cross close to the minimum at which the coupling was taken, where a coupling that is linear in the move vanishes, so the cross-section may be off tenfold or more, mostly by being too small.", "direct_multiphonon_cross_section_at_300_K_cm²": {"HSE06": 4.2e-17, "DD-r²SCAN": 7e-18, "HISS": 9.6e-18}, "its_range_among_the_hybrids_in_decades": 0.8, "in_HSE06": {"coupling_eV_per_u½Å": 0.041, "coupling_taken_at": "W_Hf–H_i(0)", "Sommerfeld_factor_at_300_K": 1.0, "coefficient_at_300_K_cm³_per_s": 3.1e-10, "cross_section_cm²": {"150 K": 5.4e-17, "450 K": 4.1e-17}, "its_activation_energy_near_300_K_eV": 0.0}}, "agreement_between_methods": {"the_level_lies": {"in the gap's upper half": "HSE06, DD-r²SCAN, HISS and r²SCAN"}, "the_lower_barrier_on_the_curves_is": {"the electron's": "HSE06, DD-r²SCAN and HISS"}, "the_electron's_capture_is": {"not inverted": "HSE06, DD-r²SCAN, HISS and r²SCAN"}, "the_hole's_capture_is": {"inverted": "HSE06, DD-r²SCAN, HISS and r²SCAN"}, "range_of_λ_among_the_hybrids_as_percent_of_its_mean": 8}, "atoms_in_HSE06": {"orbital_that_takes_the_carrier": "By Löwdin's projections at x = 0.44 and one k-point, which can make like atoms differ, it has 31% on W1 (mostly d), 22% on H1 (mostly s) and 15% on O1 (mostly p), and 2% on the half of the atoms that is furthest from the defect.", "bonds_and_near_distances_that_change_most_Å_from_+1_to_0": ["W1–H1 2.814 → 1.656", "O1–H1 0.968 → 2.033", "Hf1–H1 2.496 → 3.375", "Hf2–O1 3.378 → 3.000", "Zr2–H1 2.647 → 2.383", "Zr1–H1 2.438 → 2.632"], "columns": "atom | place at x = 0, in Å from the defect's middle | move to x = 1, in Å | moments at x = 0 and 1, in μB | Bader charges likewise", "nearest_atoms": ["W1 | 0.13 -0.22 1.38 | 0.00 -0.03 -0.11 | 1.53 0.80 | 2.50 2.63", "H1 | -0.13 0.22 -1.38 | 0.26 -0.20 1.02 | 0.01 -0.01 | 0.58 -0.27", "O1 | 0.53 0.76 -1.84 | 0.17 0.18 -0.24 | 0.01 -0.01 | -1.32 -1.36", "O2 | 0.61 0.81 3.06 | -0.02 0.00 -0.07 | 0.03 0.00 | -1.32 -1.32", "O3 | -0.80 1.46 0.64 | -0.01 0.03 0.07 | 0.06 0.04 | -1.34 -1.31", "O4 | -1.25 -1.17 -2.45 | -0.02 -0.01 0.02 | 0.00 0.00 | -1.39 -1.39", "O5 | 1.13 -1.54 0.10 | 0.05 -0.16 0.06 | 0.04 0.01 | -1.35 -1.33", "O6 | -1.29 -1.16 2.60 | 0.03 0.02 -0.02 | 0.05 0.03 | -1.35 -1.34", "O7 | 1.80 0.81 0.62 | 0.05 -0.04 0.06 | 0.04 0.02 | -1.34 -1.32", "O8 | 1.31 -1.56 2.60 | 0.00 0.02 -0.02 | 0.03 0.02 | -1.35 -1.35", "O9 | -1.45 -1.15 0.09 | -0.05 -0.07 0.04 | 0.02 0.01 | -1.36 -1.33", "O10 | -2.00 1.51 -1.89 | 0.00 -0.03 -0.01 | 0.00 0.00 | -1.37 -1.37", "Zr1 | -0.29 2.64 -1.12 | 0.05 -0.14 -0.04 | 0.01 0.01 | 2.74 2.74", "Hf1 | 0.08 -0.26 -3.83 | 0.02 0.07 0.09 | 0.00 0.00 | 2.77 2.78", "Zr2 | 2.47 -0.23 -1.15 | -0.10 0.04 -0.01 | 0.02 0.01 | 2.74 2.74", "Hf2 | 2.72 2.50 -3.73 | -0.02 -0.02 0.03 | 0.00 0.00 | 2.78 2.79"]}, "curves_in_HSE06": {"columns": "x | Q in u½Å | the cell's energy in eV above its own minimum, of W_Hf–H_i(+1) | of W_Hf–H_i(0). Brackets mark a point that the curve leaves out, as one charge's electrons are changing their state there or before it, and a dash one that wasn't obtained.", "points": ["-0.55 | -2.22 | 1.982 | (3.738)", "-0.32 | -1.27 | 1.270 | (3.044)", "-0.20 | -0.78 | 0.574 | (2.354)", "-0.10 | -0.40 | 0.162 | (1.945)", "0.00 | 0.00 | 0.000 | (1.782)", "0.11 | 0.44 | 0.179 | 1.839", "0.22 | 0.89 | 0.624 | 1.953", "0.33 | 1.33 | 1.155 | 1.951", "0.44 | 1.78 | 1.591 | 1.757", "0.56 | 2.22 | 1.858 | 1.409", "0.67 | 2.67 | 2.026 | 0.960", "0.78 | 3.11 | 2.194 | 0.504", "0.89 | 3.56 | 2.443 | 0.147", "1.00 | 4.00 | 2.848 | 0.000", "1.11 | 4.46 | 3.522 | 0.207", "1.19 | 4.75 | 4.187 | 0.636", "1.27 | 5.07 | (5.157) | 1.442", "1.34 | 5.37 | – | 2.649"]}, "host_crystal": {"primitive_cell_Å": ["0.0000 5.0511 0.0000", "-0.0077 0.0000 5.0781", "5.2654 0.0000 -0.0080"], "supercell_matrix": [[-2, 1, -1], [1, -2, -1], [-1, -2, 1]], "nearest_image_Å": 12.5, "means_over_directions_in_r²SCAN": {"optical_permittivity": 4.88, "static_permittivity": 23.6, "mean_longitudinal_optical_phonon_meV": 83}, "masses_of_one_band_and_valley_in_HSE06": {"electron": {"density_of_states": 1.8, "harmonic_mean": 1.8}, "hole": {"density_of_states": 2.5, "harmonic_mean": 1.7}}}, "notes_on_the_results": {"notes_with_values_in_HSE06_unless_they_name_another_method": ["This W_Hf–H_i(+1) lies 0.13 eV above the lowest that was found at that charge, and so is metastable. The level between the two charges' lowest states is at 3.81 eV from the valence band's edge.", "At the other charge's structure W_Hf–H_i(+1) has a lower electronic state than the one whose values are given: by 1.86 eV in HSE06 (net spin 0 μB), 1.81 eV in DD-r²SCAN (net spin 0 μB), 1.90 eV in HISS (net spin 0 μB) and 1.77 eV in r²SCAN (net spin 0 μB).", "In HSE06, DD-r²SCAN and HISS a curve has a hump between the minima, so the straight line is a poor path, and its barriers, phonon energies and cross-sections may be far off.", "In r²SCAN an atom moves by over 0.6 Å, so one straight vibration describes the change only roughly."]}, "run_times": ["HSE06 relaxation and search for lower electronic states in our DFT code, 4 runs (145 atoms): 37 to 71 s each on one H100.", "HSE06 in our DFT code: both charges' relaxations, the points of both curves, and the searches for lower electronic states (145 atoms): 343 s on one H100.", "HSE06 relaxation of the perfect supercell, and band edges in the primitive cell, in our DFT code (144 atoms): 24 s on one H200.", "HSE06 electron–phonon couplings with the band edges in our DFT code (145 atoms): 100 s on one H100.", "DD-r²SCAN in our DFT code: both charges' relaxations, the points of both curves, and the searches for lower electronic states (145 atoms): 444 s on one H100.", "DD-r²SCAN relaxation of the perfect supercell, and band edges in the primitive cell, in our DFT code (144 atoms): 24 s on one H200.", "HISS in our DFT code: both charges' relaxations, the points of both curves, and the searches for lower electronic states (145 atoms): 482 s on one H100.", "HISS relaxation of the perfect supercell, and band edges in the primitive cell, in our DFT code (144 atoms): 34 s on one H200.", "r²SCAN in our DFT code: both charges' relaxations, the points of both curves, and the searches for lower electronic states (145 atoms): 1,685 s on 32 vCPUs (AMD EPYC 9755).", "r²SCAN relaxation of the perfect supercell, and band edges in the primitive cell, in our DFT code (144 atoms): 17 s on 32 vCPUs (AMD EPYC)."]}